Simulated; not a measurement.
{"formula": "EuBi2", "space_group": "Cmcm", "property": "Mössbauer parameters", "of": {"nucleus": "151Eu"}, "method": {"name": "r²SCAN+rVV10", "program": "dft", "known_error": "In our tests its isomer shifts missed 26 measured ones by 1.3 mm/s on average, of a range of 14."}, "notes": ["The parameters are for atoms at rest. Velocities are for the γ ray of 21.54 keV. The coupling is eQVzz, for the ground level's tabulated quadrupole moment Q of +903 mb (Stone, IAEA, INDC(NDS)-0833, 2021).", "The isomer shift is against EuF₃, from the density at the nucleus by a straight line that is fitted to the measured shifts of 26 sites. It spreads the shifts of Eu(II) about half as widely again as they are measured. For Eu(III) it has held only in oxides and a fluoride. Beside Cl and Br, r²SCAN left that ion partly divalent, and its shift 4 mm/s too low. We haven't compared this nucleus's calculated couplings with measured ones.", "Spin–orbit coupling is left out, which can move the gradients at and beside Eu and Bi. In our tests it moved some heavy elements' by next to nothing, and Bi's in Bi₂Se₃ by over half.", "The gradients are those of the magnetic state, whose order, uneven filling of the orbitals or slight distortion can give a site a gradient or an asymmetry that the structure's symmetry forbids.", "In a metal, Eu that is really trivalent or of intermediate valence can come out too nearly divalent, with a shift that is several mm/s too low.", "Where the asymmetry is near 1, the signs and Vzz's axis say little.", "The remaining notes are on the crystal's structure and ground state.", "r²SCAN can make the volume of a compound of divalent Eu 5% too small."], "caution": "The crystal's structure or ground state is in some doubt; see the notes after the results.", "values": {"sites": {"Eu": {"isomer_shift_mm_per_s": -10.2, "quadrupole_coupling_mm_per_s": 1.15, "Vzz_1e21_V_per_m2": 0.92, "asymmetry": 0.85, "Vzz_axis": "along b"}}}, "structure": {"cell": {"a": 4.764, "b": 17.229, "c": 4.556}, "sites": [["Eu", "4c", 0, 0.1009, 0.25], ["Bi", "4c", 0, 0.436, 0.25], ["Bi", "4c", 0, 0.7459, 0.25]], "relaxed_in": "r²SCAN+rVV10", "starting_structure": "a calculated one from the Materials Project"}, "ground_state": {"method": "r²SCAN+rVV10", "program": "dft", "energy_above_hull_meV_per_atom": 0, "magnetic_order": "antiferromagnetic"}, "notes_on_the_results": {"notes": ["No hyperfine field is given, since in our tests at Eu and Gd its contact part was 3 to 8 times the whole measured field.", "The remaining notes are on the crystal's structure and ground state.", "r²SCAN puts europium's filled 4f states too high, which often closes a gap. In that functional the crystal's electrons nearly fill whole bands, so the real one may well be a semiconductor.", "r²SCAN+rVV10 can choose the wrong magnetic order in a metal."]}, "run_times": {"this_property": ["r²SCAN+rVV10 single point with electric field gradients, 2 runs (12 atoms, spin-polarised): 38 s (252 k-points) and 72 s (490 k-points) on 16 vCPUs (AMD EPYC)."]}}